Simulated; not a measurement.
{"formula": "CrCo2Rh", "space_group": "I-4m2", "property": "relaxed structure and formation energy", "method": {"name": "r²SCAN", "program": "dft", "known_error": "On magnetic metals in our tests, it missed measured formation enthalpies by 0.08 eV per atom and volumes by 2% on average. Its competing phases and elements may have used any of our builds. Put on one zero, their energies agreed within 0.13 meV per atom in nine of ten, but about one magnetic run in fifty ended in another state."}, "notes": ["A learned potential took the relaxation's first steps, and DFT finished it. No distortion of lower symmetry was looked for, except any that an order of spins or orbitals brings, so the crystal may be unstable against one.", "The hull is built from a list of measured and predicted phases of these elements, in the same method. Most of those were relaxed by a learned potential and then loosely by DFT, which in a few left the potential's cell as it was.", "In our tests the cohesive energies of 22 transition metals missed by 0.4 eV per atom on average, and a compound carries its elements' errors in proportion.", "The states at the Fermi level are averaged over about 0.1 eV.", "A label such as Co1 counts that element's sites, in the structure's order.", "The formation energy is relative to antiferromagnetic bcc Cr, ferromagnetic fcc Co (lower in r²SCAN than its usual form) and fcc Rh.", "Our list of phases has no other structure of this formula, so none was compared.", "r²SCAN puts the magnetic metals Cr, Fe and Co too low in energy beside many of their compounds, so one that has been made can seem unstable, most of all where that element is among its competing phases. In our tests, the formation energies of CoSb, Co₂P, Zr₂Co, HfCo₂, FeGe, FeSi and Cr₃Si lay about 0.1 to 0.2 eV per atom above measured ones, but those of Pt's alloys with Cr or Fe (CrPt₃, FePt, FePt₃ and Fe₃Pt) lay about as far below.", "r²SCAN can give a metal moments that are too large, or that the real one lacks, and can choose the wrong order."], "values": {"formation_energy_eV_per_atom": 0.049, "energy_above_hull_meV_per_atom": 124, "cohesive_energy_eV_per_atom": 4.55, "band_gap_eV": 0.0, "states_at_fermi_level_per_eV_per_atom": 0.72, "unenhanced_sommerfeld_coefficient_mJ_per_K2_per_mol_of_atoms": 1.71, "density_g_per_cm3": 9.25, "volume_Å3_per_atom": 12.25, "magnetic_order": "ferrimagnetic", "kind_of_order_is_decided_in_this_method": true, "net_moment_μB_per_formula_unit": 0.99, "dimensions_of_bonding": 3, "is_polar": false, "nearest_neighbours_Å": {"Co–Co": 2.58, "Cr–Co": 2.58, "Cr–Rh": 2.58}, "neighbours": {"Cr": "8 Co (4 at 2.58 and 4 at 2.61 Å) and 4 Rh at 2.58 Å [cuboctahedron]", "Co1": "4 Co at 2.58 Å, 4 Rh at 2.58 Å and 4 Cr at 2.61 Å [cuboctahedron]", "Co2": "4 Cr at 2.58 Å, 4 Co at 2.58 Å and 4 Rh at 2.61 Å [cuboctahedron]", "Rh": "4 Cr at 2.58 Å and 8 Co (4 at 2.58 and 4 at 2.61 Å) [cuboctahedron]"}, "shortest_distances_of_other_pairs_Å": {"Cr–Cr": 3.69, "Rh–Rh": 3.69}, "lowest_mixture_of_other_formulas": [{"formula": "CrRh", "space_group": "P4/mmm", "share_of_atoms": 0.5, "formation_energy_eV_per_atom": -0.15, "structure_is_by_analogy": true}, {"formula": "Co", "share_of_atoms": 0.5}], "energy_above_that_mixture_meV_per_atom": 124}, "structure": {"cell": {"a": 3.694, "c": 7.178}, "sites": [["Cr", "2a", 0, 0, 0], ["Co", "2b", 0, 0, 0.5], ["Co", "2c", 0, 0.5, 0.25], ["Rh", "2d", 0, 0.5, 0.75]], "relaxed_in": "r²SCAN", "before_relaxation": {"source": "a calculated one from the Alexandria database", "space_group": "I-4m2", "cell": {"a": 3.641, "c": 7.256}, "sites": [["Cr", "2a", 0, 0, 0], ["Co", "2b", 0, 0, 0.5], ["Co", "2c", 0, 0.5, 0.25], ["Rh", "2d", 0, 0.5, 0.75]]}}, "run_times": {"relaxation_and_ground_state": ["The learned potential PET-OMat, first guess at the structure, which DFT may not use (4 atoms): 8 s on 4 vCPUs (AMD EPYC).", "r²SCAN single point, 22 runs: from 7 s (4 atoms, 800 k-points, light settings) to 25 s (8 atoms, 400 k-points, spin-polarised, light settings) on 4 vCPUs (AMD EPYC), summing to 5.0 min.", "r²SCAN single point, 7 runs (8 atoms, spin-polarised, light settings): from 13 s (500 k-points) to 21 s (432 k-points) on 16 vCPUs (AMD EPYC), summing to 2.0 min.", "r²SCAN relaxation (4 atoms, 800 k-points, spin-polarised, 9 steps): 5.2 min on 4 vCPUs (AMD EPYC).", "r²SCAN relaxation, 3 runs (4 atoms, 4,500 k-points, spin-polarised): from 24 s (5 steps) to 32 s (6 steps) on 16 vCPUs (AMD EPYC), summing to 81 s.", "r²SCAN relaxation, 2 runs (4 atoms, spin-polarised): 26 s (864 k-points, 6 steps) and 28 s (800 k-points, 7 steps) on 4 vCPUs (AMD EPYC).", "r²SCAN single point with band energies (4 atoms, 4,500 k-points, bands at 392 k-points, spin-polarised): 23 s on 16 vCPUs (AMD EPYC).", "Together these used 1.7 vCPU-hours."]}}